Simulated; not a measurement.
{"formula": "TiS3", "space_group": "Cmcm", "property": "band gap", "method": {"name": "HSE06, without phonons or spin–orbit coupling, but for the values that name the coupling", "program": "dft", "known_error": "In our tests on 150 semiconductors to which it gave 1 to 4 eV, HSE06 missed the measured gap by 0.3 eV on average, and was up to about 1 eV too narrow in ionic ones."}, "notes": ["Coordinates of k are in the reciprocal axes of the conventional cell."], "structure": {"cell": {"a": 4.993, "b": 17.749, "c": 3.404}, "sites": [["Ti", "4c", 0, 0.175, 0.25], ["S", "4c", 0, 0.7253, 0.25], ["S", "8g", 0.204, 0.9095, 0.25]], "relaxed_in": "r²SCAN+rVV10", "starting_structure": "a calculated one from the Alexandria database"}, "values": {"band_gap_eV": 1.0, "gap_type": "direct", "valence_top_at": "zone-boundary point k = (0, 1, 0)", "conduction_bottom_at": "zone-boundary point k = (0, 1, 0)", "least_direct_gap_eV": 1.0, "band_gap_with_spin_orbit_eV": 1.0}, "measured": ["Measured on TiS3 (P21/m): band gap 1.3 eV.", "Measured on TiS3 (P21/m): band gap 1.0 eV.", "Measured on TiS3 (P21/m): optical gap 1.0 eV (rounded literature value)."], "ground_state": {"method": "r²SCAN+rVV10", "program": "dft", "energy_above_hull_meV_per_atom": 6, "band_gap_eV": 0.4, "magnetic_order": "none"}, "notes_on_the_results": {"notes": ["Spin–orbit coupling doesn't change the gap in r²SCAN on this structure, and so is taken not to change HSE06's.", "The remaining notes are on the crystal's structure and ground state.", "The crystal lies 6 meV per atom above another structure of this formula, a measured one (COD 1520546) in space group P2_1/m."]}, "run_times": {"this_property": ["HSE06 single point with band energies (8 atoms, 96 k-points, bands at 1 k-point): 18 s on 16 vCPUs (AMD EPYC).", "r²SCAN single point, 2 runs (8 atoms): 3 s (60 k-points) and 7 s (288 k-points) on 4 vCPUs (AMD EPYC).", "r²SCAN single point with band energies, 3 runs (8 atoms, 160 k-points): from 6 s (bands at 15 k-points) to 11 s (bands at 166 k-points) on 4 vCPUs (AMD EPYC), summing to 25 s.", "r²SCAN+SOC single point with band energies (8 atoms, 96 k-points, with a search for the band edges): 24 s on 16 vCPUs (AMD EPYC).", "Together these used 14 vCPU-minutes.", "Of these, the runs added for a study of the band edges with spin–orbit coupling used 8.7 vCPU-minutes."]}}